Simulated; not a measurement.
{"formula": "La5IrGe2N", "space_group": "Cmc2_1", "property": "magnetic ground state among collinear orders", "method": {"name": "r²SCAN", "program": "dft", "known_error": "On metals with no moment on V to Ni or in an f shell in our tests, it told rightly whether a magnet has a net moment or is an antiferromagnet in 4 of 7, gave moments to 7 of 18 that have no magnetic order, and made weak magnets' moments several times too large. Its competing phases and elements may have used any of our builds. Put on one zero, their energies agreed within 0.13 meV per atom in nine of ten, but about one magnetic run in fifty ended in another state."}, "notes": ["The moments are spins alone, and a site's is that within a sphere whose radius is about 0.4 of its atom's shortest bond.", "A label such as La2 counts that element's sites, in the structure's order.", "The values with spin–orbit coupling rest on a further run, with no atom moved and the spins started along c. All the others leave it out.", "The polarisation is averaged over about 0.1 eV."], "caution": "Some of these results are doubtful; see the notes after them.", "values": {"magnetic_order": "ferromagnetic", "kind_of_order_is_decided_in_this_method": false, "net_moment_μB_per_formula_unit": 0.62, "magnetisation_T": 0.031, "site_moments_μB": {"La2": 0.07, "La3": 0.07}, "spin_polarisation_at_fermi_level_percent": 35, "with_spin_orbit": {"net_spin_moment_μB_per_formula_unit": 0.58}, "without_it_on_the_same_k_points": {"net_spin_moment_μB_per_formula_unit": 0.64}, "list_of_orders": [{"order": "parallel spins", "energy_meV_per_magnetic_atom": 0}, {"order": "no moments", "energy_meV_per_magnetic_atom": 4.8}]}, "structure": {"cell": {"a": 4.69, "b": 17.943, "c": 11.038}, "sites": [["La", "4a", 0, 0.0268, 0], ["La", "4a", 0, 0.2636, 0.2768], ["La", "4a", 0, 0.3322, 0.5803], ["La", "4a", 0, 0.361, 0.97], ["La", "4a", 0, 0.4721, 0.2446], ["Ir", "4a", 0, 0.186, 0.9118], ["Ge", "4a", 0, 0.0917, 0.2779], ["Ge", "4a", 0, 0.1447, 0.6758], ["N", "4a", 0, 0.5001, 0.033]], "relaxed_in": "r²SCAN", "starting_structure": "a calculated one from the Alexandria database"}, "ground_state": {"method": "r²SCAN", "program": "dft", "energy_above_hull_meV_per_atom": 26}, "notes_on_the_results": {"notes": ["By their coarse meshes of k-points, the list's energies can be several meV off.", "The magnetic order is undecided, since the lowest states are too close to rank with confidence. One of them has no moments, and the values are for another. DFT often gives a metal weak moments that the real one lacks, so this one's may not be real.", "No state is clearly lower than this one, of those found from seven collinear starts. The list's distances and energies, per magnetic atom, are from rougher runs with fewer k-points, on the structure relaxed from parallel spins. With the two compared states relaxed and with the full k-points, the best other state lies 2.6 meV per magnetic atom higher. Most of the moment lies outside the spheres of the atoms that count as magnetic, so these energies aren't couplings between those atoms' spins. One rougher run, whose opposed spins are slight within the atomic spheres, ended 0.1 meV per magnetic atom below parallel spins, and isn't counted among the other states. The atoms that count as magnetic here are 2/5 of the La."]}}